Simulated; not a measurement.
{"formula": "Y6Ni2Al", "space_group": "Immm", "property": "optical response and colour of a metal", "method": {"name": "r²SCAN", "program": "dft", "known_error": "In our tests on 21 metals, its reflectance near 633 nm missed the measured one by 4 percentage points in the median, but by 19 to 28 in copper, TiN and AuAl₂, and in an earlier test by 38 in VN."}, "notes": ["The spectrum is that of independent particles, without local fields or spin–orbit coupling. The free electrons' damping isn't calculated, but taken as 0.1 eV. The transitions between bands are smeared by 0.1 eV, and their lifetimes, which would smooth peaks and dips, are left out.", "A reflectance is a flat surface's at normal incidence, and the colour is that of its mirror reflection in daylight. They and ε are means over polarisations. The film is free-standing and has that mean ε, and the sunlight is AM1.5G. The sphere is far smaller than the wavelength, and a value for a range is a mean over photon energy.", "The lowest plasmon is taken as the first energy at which ε₁ rises through zero with an ε₂ under 2, or under 5 if that zero is sharp. The strongest peak of energy loss can lie far higher. Over 8 eV ε₁ often grazes zero, so the plasmon can be many eV wide, and another zero could have counted. Its energy hasn't been tested against measurement."], "structure": {"cell": {"a": 9.366, "b": 9.66, "c": 9.99}, "sites": [["Y", "8l", 0, 0.3029, 0.2347], ["Y", "8m", 0.1923, 0, 0.1739], ["Y", "8n", 0.2849, 0.3193, 0], ["Ni", "4g", 0, 0.1543, 0], ["Ni", "4i", 0, 0, 0.3819], ["Al", "2b", 0, 0.5, 0.5], ["Al", "2d", 0.5, 0, 0.5]], "relaxed_in": "r²SCAN", "starting_structure": "a calculated one from the Alexandria database"}, "values": {"unscreened_plasma_energy_of_free_electrons_eV": 1.64, "least_unscreened_plasma_energy_over_polarisations_eV": 1.48, "polarisation_of_plasmon_and_onset": "along a", "lowest_plasmon_eV": 12.64, "interband_onset_eV": null, "reflectance_percent": {"450 nm": 50, "550 nm": 53, "633 nm": 57, "650 nm": 57}, "permittivity_at_633_nm": {"ε1": -4.9, "ε2": 18}, "interband_ε2": {"0.5 eV": 54, "0.75 eV": 46, "1 eV": 38, "1.25 eV": 31, "1.5 eV": 25, "2 eV": 17, "3 eV": 12, "5 eV": 5.1}, "plasmonic_quality_−ε1/ε2_at_633_nm": 0.27, "colour_CIELAB": {"L*": 78, "a*": 2, "b*": 3, "C*": 4}, "sunlight_absorbed_by_an_opaque_piece_percent": 43, "daylight_through_a_10_nm_film_percent": 29, "width_of_hyperbolic_range_eV": 0.0, "absorption_of_a_small_sphere_in_water_um2_per_um3": {"400 to 700 nm": 19, "700 to 1350 nm": 5.3}, "mean_interband_ε2_from_800_to_2500_nm": 38}, "ground_state": {"method": "r²SCAN", "program": "dft", "energy_above_hull_meV_per_atom": 0, "magnetic_order": "none"}, "notes_on_the_results": {"notes": ["The free electrons' plasma energy is 1.64 eV (1.9 along a, 1.5 along b and 1.5 along c). The plasmon is given for light polarised along a, where the crystal conducts best. That polarisation's ε₁ first rises through zero at 0.57 eV, but with an ε₂ of 41 that is too damped to count as a plasmon. The lowest zero that is sharp, or has little loss, is the plasmon at 12.64 eV.", "For light polarised along a, the ε₂ of the transitions between bands is already over 1 at 0.3 eV, the lowest energy that is looked at, so no onset is given. A clear window, in which it stays under 1 just above the plasmon, is looked for only where the plasmon lies under 5 eV.", "At 633 nm, by axis, ε is −0.36 + 16i along a, −3.0 + 16i along b and −11 + 21i along c. Depending on the polarisation, it reflects 51% along a, 54% along b and 66% along c, a contrast of 16 points by the unrounded values.", "The absorption of a small sphere of it in water has no strong, clear peak between 0.5 and 5 eV, but rises to 94 μm² per μm³ by 5 eV. The sphere's plasmon needs ε₁ near −3.5 and a small ε₂.", "From 0.87 eV to 1.34 eV, ε₁ is negative for one polarisation and positive for another, and that is the widest of several such stretches. But to count as hyperbolic it has to be larger in size than ε₂ in both, and no such range is 0.05 eV wide. Within that stretch it comes nearest at 1.19 eV, where ε is 4.6 + 27i along a, −4.8 + 28i along b and 2.9 + 40i along c."]}, "run_times": {"this_property": ["r²SCAN single point with independent-particle optics (18 atoms, 192 k-points, 311 bands, k·p interpolation between the k-points): 2.1 min on 16 vCPUs (AMD EPYC)."]}}